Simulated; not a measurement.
{"material": "NbB₂ on CdS(0001)", "family": "semiconductors under one contact", "design": {"semiconductor": "CdS", "face": "(0001)", "contact": "NbB2"}, "name": "NbB₂ on CdS(0001)", "semiconductor": "CdS", "semiconductor_face": "(0001)", "contact": "NbB2", "contact_structure": "AlB₂ type", "contact_space_group": "P6/mmm", "spin": "none, so any magnetic order is left out", "terminating_element": null, "segregated_element": null, "method": "Periodic cells of alternating semiconductor and contact, each with two interfaces and its own orientation of the contact, which takes the strain. The learned potential PET-MAD chose each cell's endings and arrangement. Our DFT code then relaxed all but the semiconductor's middle in r²SCAN (PAW, 480 eV). A barrier joins r²SCAN's Fermi level to the bulk's HSE06 band edges through the electrostatic potential in that middle, with spin–orbit coupling in the valence edge. It is the named face's, and the interface energy is the mean of that face's and the opposite one's. The interface energy is against the bulk semiconductor and the strained contact, whose strain energy is the learned potential's, at the chemical potentials given, which are in the middle of any range that is left free, and against the pure element for any added atoms. That with no reservoir has each cell at the potentials that favour it least, of those that the two crystals allow. A relaxation has settled once its forces are under 0.12 eV/Å and the next step promises under 0.03 eV, or once they are under 0.35 eV/Å and two steps have gained under 0.03 eV.", "check_against_measurements": {"summary": "The calculated electron barriers were compared with 84 published values, for cleanly laid metals and a few silicides on 16 semiconductors, and their difference between two semiconductors under one contact was 0.42 eV off (root mean square), or 0.38 eV without two partly finished cases. Diamond, SiC, GaN and ZnO were then set aside, as their barriers had been 0.6 to 1.2 eV off in separate checks of changing the contact, and on the other eleven it was 0.30 eV off, against 0.58 eV for predicting none, with barriers that were 0.16 eV too low on average, and nearly 0.4 eV on ZnS, ZnTe and CdTe. The difference between two contacts on one III–V crystal was worse than predicting none, and so was that between two nitrides or other such compounds on Si or Ge. On Ge, counting a later comparison, six of the seven contacts that were calculated under 0.35 eV measure 0.49 to 0.60. The ordered alloys, InAs, GaSb, AlSb, AlP, BP, BAs, BeTe, CdSe, the polar faces of CdS, compound contacts on any of these but Si and Ge, hole barriers, interface energies and the effect of changing the face are unchecked.", "properties": {"electron barrier": {"bar": "missed, with an error in a change of 0.42 eV, against a bar of 0.40 and 1.50 for predicting no change, once two partly finished cases are counted", "least_change_taken_as_resolved": "0.45 eV"}}, "failed": {"a barrier's change between two contacts on one III–V crystal": "an error in a change of 0.22 eV, against a bar of 0.40 and 0.17 for predicting no change", "a barrier's change between two nitrides or other such compounds on Si or Ge": "an error in a change of 0.36 eV, against a bar of 0.40 and 0.26 for predicting no change"}}, "notes": ["on this polar face the barrier is rough, as the potential's slope in the semiconductor's middle is followed in a straight line to the face", "every interface is clean and at 0 K; the search lets the outer 3 to 4 Å of each crystal mix, which for a reactive metal can take up most or all of the contact, as that may be only 11 Å thick", "the search is short and can miss the lowest arrangement, and the barriers have no image lowering or band bending", "the k-mesh is shifted to leave out the zone's centre, so states at a band's very edge aren't sampled; a negative barrier means that the Fermi level lies in the band, and its size is rough", "VASP supplied the band edges' small steps from the k-mesh to the true extrema, and the spin–orbit shift", "the search could add or remove outer atoms, so the element that meets the contact needn't be the one that usually ends this face"], "caution": "Some of these results are doubtful; see the notes after them.", "electron_barrier_eV": -0.09, "hole_barrier_eV": 2.26, "hse06_band_gap_eV": 2.16, "interface_energy_J_per_m2": -0.16, "interface_energy_with_no_reservoir_J_per_m2": 1.65, "values_are": "means over the cells", "cells_without_a_result": 0, "barrier_standard_error_eV": 0.14, "barrier_standard_error_is": "from the 0.14 eV by which such a contact's cells usually scatter", "chemical_potentials_against_the_elements_eV": {"Cd": -0.81, "S": -0.81, "Nb": -1.13, "B": -0.57}, "cells": [{"contact_face": "(0001)", "contact_strains_percent": [1.6, 1.6], "area_angstrom2": 60.2, "formula": "B56Cd27Nb35S34", "electron_barrier_eV": -0.09, "hole_barrier_eV": 2.26, "interface_energy_J_per_m2": -0.16, "rough_electron_barrier_at_the_opposite_face_eV": -0.08, "k_mesh": [4, 4, 1], "largest_force_eV_per_angstrom": 0.105, "relaxation_settled": true, "thickest_mixed_layer_angstrom": 0.0, "contact_atoms": 91, "contact_atoms_over_3.6_angstrom_from_the_semiconductors": 67, "structure_from_the_learned_potential": {"lattice_angstrom": [[8.341, 0.0, 0.0], [-4.17, 7.223, 0.0], [-1.086, 1.967, 40.082]], "species": ["B", "B", "B", "B", "B", "B", "B", "B", "B", "B", "B", "B", "B", "B", "Nb", "Nb", "Nb", "Nb", "Nb", "Nb", "Nb", "S", "S", "S", "S", "S", "Cd", "Cd", "Cd", "S", "S", "S", "S", "Cd", "Cd", "Cd", "Cd", "S", "S", "S", "S", "Cd", "Cd", "Cd", "Cd", "S", "S", "S", "S", "Cd", "Cd", "Cd", "Cd", "S", "S", "S", "S", "Cd", "Cd", "Cd", "Cd", "S", "S", "S", "S", "Cd", "Cd", "Cd", "Cd", "S", "S", "S", "S", "Cd", "Cd", "Cd", "Cd", "S", "S", "S", "S", "S", "Nb", "Nb", "Nb", "Nb", "Nb", "Nb", "Nb", "B", "B", "B", "B", "B", "B", "B", "B", "B", "B", "B", "B", "B", "B", "Nb", "Nb", "Nb", "Nb", "Nb", "Nb", "Nb", "B", "B", "B", "B", "B", "B", "B", "B", "B", "B", "B", "B", "B", "B", "Nb", "Nb", "Nb", "Nb", "Nb", "Nb", "Nb", "B", "B", "B", "B", "B", "B", "B", "B", "B", "B", "B", "B", "B", "B", "Nb", "Nb", "Nb", "Nb", "Nb", "Nb", "Nb"], "cartesian_positions_angstrom": [[1.366, 4.4, -15.527], [3.755, 2.33, -15.52], [6.144, 0.27, -15.515], [4.351, 5.422, -15.508], [2.572, 5.78, -15.507], [0.79, 1.304, -15.507], [-1.608, 3.353, -15.506], [-1.01, 6.473, -15.503], [-0.42, 4.74, -15.502], [7.334, 1.637, -15.498], [1.964, 2.681, -15.499], [4.358, 0.611, -15.495], [4.95, 3.705, -15.49], [-2.797, 6.802, -15.489], [2.564, 0.963, -13.976], [0.8, 6.075, -13.967], [3.164, 4.061, -13.967], [0.147, 3.029, -13.949], [5.55, 1.986, -13.939], [-2.184, 5.094, -13.891], [3.768, 7.168, -13.884], [4.868, 3.651, -12.254], [2.559, 5.764, -12.222], [-2.715, 6.877, -12.215], [-0.372, 4.76, -12.211], [7.326, 1.646, -12.203], [4.365, 0.47, -11.569], [1.855, 2.821, -11.55], [4.551, 5.287, -10.273], [2.122, 3.576, -9.102], [4.265, 0.114, -9.065], [-2.1, 3.77, -8.876], [-4.14, 7.213, -8.703], [-0.019, 2.507, -8.071], [2.042, 6.03, -8.038], [4.241, 2.466, -8.017], [-1.884, 6.159, -7.959], [2.085, 6.019, -5.5], [4.17, 2.408, -5.5], [-2.085, 6.019, -5.5], [0.0, 2.408, -5.5], [0.0, 0.0, -4.666], [-2.085, 3.612, -4.666], [4.17, 0.0, -4.666], [2.085, 3.612, -4.666], [0.0, 0.0, -2.112], [-2.085, 3.612, -2.112], [4.17, 0.0, -2.112], [2.085, 3.612, -2.112], [2.085, 6.019, -1.277], [4.17, 2.408, -1.277], [-2.085, 6.019, -1.277], [0.0, 2.408, -1.277], [2.085, 6.019, 1.277], [4.17, 2.408, 1.277], [-2.085, 6.019, 1.277], [0.0, 2.408, 1.277], [0.0, 0.0, 2.112], [-2.085, 3.612, 2.112], [4.17, 0.0, 2.112], [2.085, 3.612, 2.112], [0.0, 0.0, 4.666], [-2.085, 3.612, 4.666], [4.17, 0.0, 4.666], [2.085, 3.612, 4.666], [2.085, 6.019, 5.5], [4.17, 2.408, 5.5], [-2.085, 6.019, 5.5], [0.0, 2.408, 5.5], [2.086, 6.016, 8.021], [-2.168, 6.031, 8.083], [0.049, 2.468, 8.084], [4.194, 2.326, 8.084], [6.25, 3.608, 8.78], [2.161, 3.62, 8.856], [-0.029, 7.141, 8.853], [8.289, 0.061, 8.859], [2.075, 1.203, 11.325], [2.768, 4.246, 11.332], [0.194, 6.303, 11.333], [7.432, 0.282, 11.333], [6.243, 3.608, 11.348], [2.072, 6.018, 12.951], [-3.321, 7.119, 13.04], [1.556, 2.913, 13.041], [3.816, 0.791, 13.041], [6.826, 1.914, 13.07], [-0.92, 4.961, 13.07], [4.485, 3.951, 13.07], [5.046, 2.225, 14.587], [-0.3, 3.264, 14.586], [-2.697, 5.338, 14.587], [3.265, 2.591, 14.599], [-1.488, 6.696, 14.598], [0.273, 1.536, 14.599], [0.875, 4.646, 14.601], [3.858, 5.663, 14.599], [5.656, 0.515, 14.601], [7.427, 0.15, 14.601], [0.307, 6.363, 14.602], [2.656, 4.314, 14.602], [2.074, 1.201, 14.604], [6.244, 3.608, 14.647], [1.48, 2.925, 16.243], [4.456, 3.957, 16.246], [2.075, 6.018, 16.248], [3.864, 0.856, 16.243], [-0.9, 4.987, 16.246], [-3.29, 7.049, 16.241], [6.84, 1.887, 16.247], [0.287, 1.547, 17.921], [3.266, 2.578, 17.921], [0.881, 4.64, 17.924], [-1.501, 6.705, 17.921], [6.244, 3.61, 17.921], [3.863, 5.673, 17.924], [5.649, 0.516, 17.924], [-0.309, 3.266, 17.923], [2.669, 4.297, 17.922], [0.286, 6.363, 17.922], [2.074, 1.203, 17.918], [-2.692, 5.33, 17.923], [7.437, 0.171, 17.922], [5.052, 2.234, 17.923], [1.48, 2.923, 19.586], [4.458, 3.956, 19.59], [2.076, 6.02, 19.582], [3.862, 0.86, 19.587], [-0.904, 4.988, 19.59], [-3.286, 7.052, 19.591], [6.842, 1.892, 19.593], [0.288, 1.546, 21.258], [3.266, 2.579, 21.255], [0.883, 4.642, 21.255], [-1.5, 6.706, 21.258], [6.245, 3.611, 21.257], [3.862, 5.675, 21.258], [5.649, 0.515, 21.257], [-0.308, 3.268, 21.255], [2.67, 4.299, 21.256], [0.287, 6.362, 21.255], [2.075, 1.204, 21.256], [-2.693, 5.331, 21.256], [7.436, 0.172, 21.256], [5.053, 2.236, 21.255], [1.48, 2.925, 22.932], [4.46, 3.954, 22.934], [2.077, 6.021, 22.931], [3.864, 0.862, 22.93], [-0.906, 4.987, 22.929], [-3.287, 7.054, 22.933], [6.846, 1.894, 22.93]]}, "structure_relaxed_in_r2scan": {"lattice_angstrom": [[8.341, 0.0, 0.0], [-4.17, 7.223, 0.0], [-1.087, 1.969, 40.002]], "species": ["B", "B", "B", "B", "B", "B", "B", "B", "B", "B", "B", "B", "B", "B", "Nb", "Nb", "Nb", "Nb", "Nb", "Nb", "Nb", "S", "S", "S", "S", "S", "Cd", "Cd", "Cd", "S", "S", "S", "S", "Cd", "Cd", "Cd", "Cd", "S", "S", "S", "S", "Cd", "Cd", "Cd", "Cd", "S", "S", "S", "S", "Cd", "Cd", "Cd", "Cd", "S", "S", "S", "S", "Cd", "Cd", "Cd", "Cd", "S", "S", "S", "S", "Cd", "Cd", "Cd", "Cd", "S", "S", "S", "S", "Cd", "Cd", "Cd", "Cd", "S", "S", "S", "S", "S", "Nb", "Nb", "Nb", "Nb", "Nb", "Nb", "Nb", "B", "B", "B", "B", "B", "B", "B", "B", "B", "B", "B", "B", "B", "B", "Nb", "Nb", "Nb", "Nb", "Nb", "Nb", "Nb", "B", "B", "B", "B", "B", "B", "B", "B", "B", "B", "B", "B", "B", "B", "Nb", "Nb", "Nb", "Nb", "Nb", "Nb", "Nb", "B", "B", "B", "B", "B", "B", "B", "B", "B", "B", "B", "B", "B", "B", "Nb", "Nb", "Nb", "Nb", "Nb", "Nb", "Nb"], "cartesian_positions_angstrom": [[1.362, 4.397, -15.535], [3.756, 2.326, -15.519], [6.144, 0.264, -15.535], [4.348, 5.409, -15.53], [2.575, 5.774, -15.514], [0.797, 1.297, -15.517], [-1.608, 3.344, -15.522], [-1.006, 6.467, -15.521], [-0.421, 4.738, -15.521], [7.333, 1.625, -15.52], [1.966, 2.675, -15.472], [4.36, 0.609, -15.471], [4.953, 3.701, -15.516], [-2.791, 6.799, -15.503], [2.555, 0.929, -13.992], [0.786, 6.055, -13.992], [3.177, 4.072, -13.988], [0.127, 3.019, -13.97], [5.572, 2.0, -13.97], [-2.187, 5.085, -13.91], [3.777, 7.151, -13.909], [4.884, 3.65, -12.264], [2.555, 5.755, -12.243], [-2.737, 6.849, -12.237], [-0.375, 4.745, -12.246], [7.329, 1.625, -12.242], [4.367, 0.489, -11.576], [1.881, 2.798, -11.558], [4.525, 5.32, -10.332], [2.12, 3.574, -9.073], [4.266, 0.122, -9.043], [-2.1, 3.782, -8.871], [-4.14, 7.226, -8.68], [-0.036, 2.508, -8.097], [2.046, 6.022, -8.062], [4.242, 2.482, -8.035], [-1.896, 6.168, -7.98], [2.085, 6.019, -5.5], [4.17, 2.408, -5.5], [-2.085, 6.019, -5.5], [0.0, 2.408, -5.5], [0.0, 0.0, -4.666], [-2.085, 3.612, -4.666], [4.17, 0.0, -4.666], [2.085, 3.612, -4.666], [0.0, 0.0, -2.112], [-2.085, 3.612, -2.112], [4.17, 0.0, -2.112], [2.085, 3.612, -2.112], [2.085, 6.019, -1.277], [4.17, 2.408, -1.277], [-2.085, 6.019, -1.277], [0.0, 2.408, -1.277], [2.085, 6.019, 1.277], [4.17, 2.408, 1.277], [-2.085, 6.019, 1.277], [0.0, 2.408, 1.277], [0.0, 0.0, 2.112], [-2.085, 3.612, 2.112], [4.17, 0.0, 2.112], [2.085, 3.612, 2.112], [0.0, 0.0, 4.666], [-2.085, 3.612, 4.666], [4.17, 0.0, 4.666], [2.085, 3.612, 4.666], [2.085, 6.019, 5.5], [4.17, 2.408, 5.5], [-2.085, 6.019, 5.5], [0.0, 2.408, 5.5], [2.081, 6.014, 8.015], [-2.166, 6.037, 8.072], [0.052, 2.462, 8.07], [4.192, 2.331, 8.071], [6.257, 3.609, 8.806], [2.162, 3.617, 8.911], [-0.029, 7.148, 8.905], [8.287, 0.058, 8.903], [2.081, 1.21, 11.364], [2.738, 4.256, 11.368], [0.218, 6.326, 11.369], [7.442, 0.254, 11.363], [6.248, 3.607, 11.372], [2.086, 6.017, 12.976], [-3.307, 7.134, 13.097], [1.562, 2.902, 13.103], [3.801, 0.805, 13.096], [6.825, 1.917, 13.104], [-0.933, 4.981, 13.105], [4.486, 3.928, 13.104], [5.054, 2.228, 14.6], [-0.301, 3.271, 14.583], [-2.699, 5.335, 14.584], [3.264, 2.594, 14.633], [-1.48, 6.701, 14.625], [0.268, 1.534, 14.623], [0.865, 4.648, 14.616], [3.868, 5.658, 14.618], [5.66, 0.521, 14.623], [7.426, 0.149, 14.633], [0.315, 6.363, 14.639], [2.656, 4.319, 14.64], [2.068, 1.204, 14.66], [6.247, 3.607, 14.685], [1.462, 2.922, 16.277], [4.453, 3.958, 16.276], [2.077, 6.018, 16.294], [3.87, 0.87, 16.273], [-0.906, 4.992, 16.283], [-3.278, 7.025, 16.286], [6.844, 1.876, 16.29], [0.291, 1.539, 17.91], [3.262, 2.578, 17.904], [0.878, 4.64, 17.908], [-1.497, 6.707, 17.913], [6.248, 3.605, 17.925], [3.865, 5.667, 17.914], [5.649, 0.513, 17.903], [-0.314, 3.263, 17.91], [2.663, 4.298, 17.919], [0.282, 6.366, 17.914], [2.074, 1.207, 17.921], [-2.689, 5.324, 17.922], [7.437, 0.169, 17.913], [5.048, 2.24, 17.916], [1.471, 2.919, 19.557], [4.456, 3.959, 19.567], [2.083, 6.019, 19.559], [3.877, 0.866, 19.56], [-0.91, 4.99, 19.562], [-3.287, 7.047, 19.568], [6.842, 1.881, 19.567], [0.3, 1.545, 21.214], [3.264, 2.579, 21.198], [0.886, 4.643, 21.206], [-1.499, 6.704, 21.206], [6.251, 3.606, 21.206], [3.866, 5.669, 21.211], [5.65, 0.516, 21.214], [-0.307, 3.265, 21.215], [2.666, 4.301, 21.204], [0.282, 6.374, 21.204], [2.076, 1.208, 21.206], [-2.69, 5.327, 21.22], [7.436, 0.167, 21.216], [5.054, 2.234, 21.208], [1.487, 2.934, 22.843], [4.46, 3.956, 22.84], [2.058, 6.025, 22.837], [3.852, 0.872, 22.83], [-0.904, 4.98, 22.849], [-3.293, 7.045, 22.85], [6.85, 1.881, 22.843]]}}], "notes_on_the_results": {"notes": ["in cell 1 the two interfaces together are rich in the semiconductor's anions, as the search could choose among a face's endings and add atoms; a real contact with fewer to draw on could have another barrier", "at electron barriers under 0.18 eV the Fermi level is inside r²SCAN's own conduction band, whose electrons may hold the barrier up", "a negative interface energy may mean that the two crystals gain by reacting, or may come from where a free chemical potential was put in its range. The barrier is that of the arrangements found, and another search could give a different one", "the search could add or remove atoms at the chemical potentials given, as if from a reservoir, and the interface energy includes what that gained; had the two crystals been their only source, with pure elements left over, the same cells would give 1.65 J/m², or less if those elements reacted in turn", "the calculated gap is 0.2 to 0.4 eV narrower than the measured one"]}, "run_times": ["structure search with the learned potential PET-MAD, 4 runs (149 to 274 atoms): 499 to 1,090 s each on 16 vCPUs (AMD EPYC, Intel Xeon).", "r²SCAN relaxation in our DFT code (152 atoms): 198 s on 16 vCPUs (AMD EPYC).", "r²SCAN single point in our DFT code (152 atoms): 445 s on 16 vCPUs (AMD EPYC)."]}